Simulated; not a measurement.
{"formula": "Ba3InSe4Cl", "space_group": "I4/mcm", "property": "surface energy and band edges", "of": {"face": "(1 0 1)", "terminations": ["Se, with Ba at 1.28 Å beneath it as cut", "Se, with Cl at 0.15 Å and Ba at 1.28 Å beneath it as cut"]}, "method": {"name": "r²SCAN+rVV10 on a slab", "program": "dft"}, "notes": ["The cut isn't flat, but goes round some atoms.", "The cut breaks 13.5 Ba–Se (3.10 to 3.58 Å) and 4.0 Ba–Cl (3.24 to 3.79 Å) bonds per nm², for the two new faces together.", "The slab's two sides differ, so its energy and stress are their means, and any pair of numbers is in the order of the terminations.", "The slab is bare and stoichiometric. A learned potential (PET-OMat) chose its cut.", "The remaining notes are on the crystal's structure and ground state.", "The gap in r²SCAN+rVV10 is typically 20 to 30% too narrow, by our tests."], "caution": "Some of these results are doubtful; see the notes after them.", "structure": {"cell": {"a": 8.527, "c": 15.142}, "sites": [["Ba", "4a", 0, 0, 0.25], ["Ba", "8h", 0.1527, 0.6527, 0], ["In", "4b", 0, 0.5, 0.25], ["Se", "16l", 0.1627, 0.6627, 0.3575], ["Cl", "4c", 0, 0, 0]], "relaxed_in": "r²SCAN+rVV10", "starting_structure": "a measured one from the Crystallography Open Database", "slab": {"atoms": 54, "thickness_A": 22.3, "surface_cell": {"a": 8.53, "b": 9.68, "gamma": 116.1}}}, "values": {"mean_surface_energy_J_per_m2": null, "ionisation_energy_eV": null, "electron_affinity_eV": null}, "ground_state": {"method": "r²SCAN+rVV10", "program": "dft", "energy_above_hull_meV_per_atom": 0, "magnetic_order": "none"}, "notes_on_the_results": {"notes": ["As cut, the slab has an electric field inside, from a polar cut or from charge that passes between its sides, and it wasn't relaxed. Another termination of this face needn't have one. Such a field tilts a slab's levels, and makes its energy depend on its thickness. So its figures are unreliable, and none is given as a value."], "on_the_method": {"known_error": "None applies, since it gives no value."}}, "run_times": {"this_property": ["The learned potential PET-OMat, first guess at the structure, which DFT may not use (18 atoms): 11 s on 4 vCPUs (AMD EPYC).", "The learned potential PET-OMat, screening and relaxations of candidate slabs, 3 runs (at most 128 atoms): from 2.2 min (1 face) to 8.8 min (12 faces) on 16 vCPUs (AMD EPYC), summing to 13 min.", "r²SCAN+rVV10 single point, 10 runs: from 12 s (36 atoms, 24 k-points) to 4.7 min (54 atoms, 42 k-points, cell with vacuum) on 16 vCPUs (Intel Xeon), summing to 15 min.", "r²SCAN+rVV10 single point, 4 runs: from 12 s (18 atoms, 36 k-points) to 84 s (36 atoms, 9 k-points, cell with vacuum) on 4 vCPUs, summing to 2.2 min.", "r²SCAN+rVV10 relaxation in a fixed cell (36 atoms, 4 k-points, cell with vacuum, 5 steps): 2.1 min on 4 vCPUs (Intel Xeon 6975P-C).", "r²SCAN+rVV10 relaxation in a fixed cell, 3 runs (cell with vacuum): from 48 s (54 atoms, 4 k-points, 5 steps) to 2.3 min (72 atoms, 2 k-points, 9 steps) on 16 vCPUs (Intel Xeon), summing to 5.2 min.", "r²SCAN+rVV10 relaxation in a fixed cell (54 atoms, 4 k-points, cell with vacuum, 8 steps): 6 s on one H100 GPU.", "r²SCAN+rVV10 single point with band energies, 2 runs (cell with vacuum): 5.8 min (54 atoms, 9 k-points, bands at 14 k-points) and 9.3 min (90 atoms, 6 k-points, bands at 12 k-points) on 16 vCPUs (Intel Xeon).", "r²SCAN+rVV10 single point with band energies (18 atoms, 16 k-points, bands at 1 k-point): 15 s on 4 vCPUs (Intel Xeon).", "HSE06 single point with band energies (18 atoms, 16 k-points, bands at 2 k-points): 36 s on 16 vCPUs (Intel Xeon).", "HSE06 single point, 2 runs (cell with vacuum): 67 s (36 atoms, 4 k-points) and 2.5 min (54 atoms, 2 k-points) on 16 vCPUs.", "Together these used 14 vCPU-hours and 6 s of an H100.", "These runs were for 4 cuts of its faces together."]}}